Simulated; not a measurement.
{"title": "SiCl₂(g) → SiCl₂*, at two neighbouring atoms of a step's edge (bare Si and bare Si) on otherwise H-covered Si(001)-2×1 with unrebonded SB steps", "sort": "addition to dangling bonds", "process": "epitaxy on Si from the vapour, or its doping, pretreatment or contamination", "equation": "SiCl₂(g) → SiCl₂*", "surface": "H-covered Si(001)-2×1 with unrebonded SB steps: a strip of the top layer, three dimers long, that repeats every eight surface spacings. The steps cross its dimer rows, and each atom of their edges keeps a dangling bond. Each dangling bond bears H, except at the reacting site. The site is two neighbouring atoms of a step's edge (Si and Si), which are bare. What it costs to uncover a site isn't counted. In the equation, * marks a group on the surface.", "molecules": ["dichlorosilylene"], "series": [{"series": "addition to dangling bonds, as the face changes (reaction: SiCl₂(g) → SiCl₂*; crystal: Si; cover of the other sites: H)", "what_changes": "the face", "here": "(001)-2×1 with unrebonded SB steps, at two neighbouring atoms of a step's edge (bare Si and bare Si)"}, {"series": "addition to dangling bonds, as the reaction changes (crystal: Si; face: (001)-2×1 with unrebonded SB steps; cover of the other sites: H; at two neighbouring atoms of a step's edge (bare Si and bare Si))", "what_changes": "the reaction", "here": "SiCl₂(g) → SiCl₂*"}], "method": {"slab": "The slab has 7 atomic layers, and was built at the bulk's r²SCAN+rVV10 lattice constants. Its lowest two layers are held, as is the underside's ending of H. The top's reconstruction and cover were chosen, and weren't tested against others. For this record DFT relaxed all but the 128 held atoms of the slab's 302 (Si₂₀₄H₉₈), in a periodic cell of 15.37 by 30.75 Å at 90° (4.73 nm²) that is 25 Å high.", "dft": "Plane-wave PAW DFT in our DFT code, with a cutoff of 510 eV (around which the plane waves fade out), the single k-point (0.25, 0.25), Gaussian smearing of 0.02 eV and a dipole correction. Each gas is one molecule in a box, at the same cutoff. Structures were converged on r²SCAN+rVV10's own forces, to 0.03 eV/Å unless a doubt says otherwise, by our optimiser, in which a learned potential only chooses the next point. Each energy is then a single point with a search for lower electronic states, magnetic ones included. The values in HSE06-D3(BJ), rev-vdW-DF2 and RPBE are such single points on r²SCAN+rVV10's structures, and not those methods' own minima or saddles. RPBE has no dispersion term, so can put a state that dispersion binds, as it does a large adsorbed molecule, far too high.", "search": "Paths were searched with the potential PET-MAD (PET-MAD-S 1.6, learned from r²SCAN without spin), with D3(BJ) added. From 1 choice of reacting atoms it relaxed 95 poses with the bonds half made, tried to climb from 2 of them to saddles, and drove the bonds from 10 other starts, and found 11 paths, repeats included. DFT puts this surface lowest with parallel spins on its two bare atoms, but the potential knows no spin and searched on the closed shell's structure, so a radical's route could have been missed. One of the lowest paths was then tried in DFT. A lower path, or another reaction altogether, may exist. Any barrier between the gas and the path's start wasn't searched for in DFT.", "zero_point_terms": "They are harmonic, from the vibrations of 12 atoms at and around the reacting bonds, with all the others held. Each is for r²SCAN+rVV10's own states, and needn't suit a method whose value is between others.", "warnings": "The optimiser's points go through the program's interface for dynamics, which can warn of a trajectory's energy whenever the search jumps to an unrelated structure. A real change of electronic state at a given structure shows against its single point, and is then listed as a doubt."}, "known_errors": ["This sort of step missed our check against measurements. Against the measured activation energy of acetylene's sticking on Si(001), with zero-point terms added and the lowest of our mechanisms, r²SCAN+rVV10 was 0.50 eV too low (311% of its size). On the same structures the error was 0.48 eV (302%) in HSE06-D3(BJ), 0.41 eV (255%) in rev-vdW-DF2, 0.01 eV (6%) in RPBE. An apparent activation energy of sticking is only a rough measure of the saddle's energy from the gas.", "In 94 random steps of this kind, a second search with two to four times the tries found a path more than 0.1 eV lower, or one with no barrier, in 6, where barriers averaged 1.0 eV. Six slower ones hadn't ended, and neither search can find a mechanism that wasn't among its routes.", "On our structures, mostly of non-metals, VASP's single points repeated 133 of r²SCAN+rVV10's barriers to 0.008 eV on average (1% of their mean size), and 159 reaction energies to 0.012 eV (1%). A finer k-mesh moved such values by under 0.01 eV on average (under 1%), and by 0.17 eV at most.", "Energies are electronic ones, extrapolated to no smearing, with no zero-point, thermal or entropy terms and no spin–orbit coupling. They hold for this slab and coverage, and the slab's size wasn't varied for this case."], "doubts": ["Some of these results are doubtful; see the notes after them."], "reacting_bonds": {"site_and_mechanism": "the Si atom bridges the two sites", "bonds_to_form": ["Si303–Si27", "Si303–Si28"]}, "outcome": "No barrier was found along this path. DFT followed it downhill to the reacted state. It starts 0.31 eV below the reactants apart, with the gas's nearest atom 3.5 Å from one of the surface's.", "values": [{"quantity": "barrier from the path's start to its end", "definition": "No saddle was found, in r²SCAN+rVV10. The other methods didn't test that.", "eV": {"r²SCAN+rVV10": 0.0}}, {"quantity": "reaction energy", "definition": "The energy of the path's end less that of the reactants apart. It's negative where the step releases energy. The product is the minimum in which this path ends, and may not be the lowest.", "eV": {"r²SCAN+rVV10": -2.46, "HSE06-D3(BJ)": -2.63, "rev-vdW-DF2": -2.29, "RPBE": -1.49}, "agreement": "The slab's 3 methods with dispersion agree on the sign, and span 0.34 eV, or 14% of r²SCAN+rVV10's value. RPBE, without dispersion, has the same sign as r²SCAN+rVV10.", "zero_point_term_to_add_eV": {"r²SCAN+rVV10": 0.07}}], "states": {"about": "All of these are r²SCAN+rVV10's, unless a key names another method. An atom's number is its place in the cell, and a bonded neighbour is any atom within about 1.3 times the sum of the covalent radii, which at a saddle can be a mere contact. Energies count from the surface before the step, with any arriving gas far away. Stiff vibrations are the harmonic ones above 1300 cm⁻¹, of the atoms around the reacting bonds alone. Bader's charges are left out where their basins were doubtful, and on a slab with covalent bonds between like atoms, where their signs can mislead. Löwdin's are on another scale, and are too positive by the electrons that their orbitals miss, as their mean shows. Atoms' moments are Hirshfeld's. A slab's gap and edges are those of the whole thin slab at its k-points, surface states and underside included, so they aren't the material's own. Those points omit Γ, so they can overstate even the slab's gap, and serve only to compare states. Where a molecule has no bound empty level, its LUMO is a state of its box. The dipole is the whole cell's, and is positive where its positive end is on top.", "in_order": [{"state": "the surface before the step", "is": "a minimum", "stiff_vibrations_per_cm": [2158, 2165], "bonded_neighbours_Å": {"Si27": "Si59 2.32, Si3 2.34, Si58 2.35", "Si28": "Si59 2.32, Si4 2.34, Si60 2.35"}, "loewdin_charges_e": {"Si27": 0.01, "Si28": 0.01, "mean of all atoms": 0.04}, "moments_muB": {"cell": -2.0, "Si27": -0.59, "Si28": -0.59}, "gap_eV": {"r²SCAN+rVV10": 1.11, "HSE06-D3(BJ)": 1.45}, "band_edges_from_the_vacuum_eV": {"r²SCAN+rVV10": {"highest_filled": -5.06, "lowest_empty": -3.95}, "HSE06-D3(BJ)": {"highest_filled": -5.25, "lowest_empty": -3.8}}, "dipole_e_Å": 0.43}, {"state": "the arriving gas", "is": "a molecule of SiCl₂", "bonded_neighbours_Å": {"Si303": "Cl304 2.08, Cl305 2.08"}, "loewdin_charges_e": {"Si303": 0.6, "mean of all atoms": 0.06}, "homo_lumo_gap_eV": {"r²SCAN+rVV10": 3.3, "HSE06-D3(BJ)": 4.12}}, {"state": "the path's start", "is": "no minimum, but the point from which DFT's free relaxation began, as the potential's search placed it", "energy_eV": -0.31, "lengths_Å": {"Si303–Si27": 4.06, "Si303–Si28": 4.12}}, {"state": "the path's end", "is": "a minimum", "energy_eV": -2.46, "lengths_Å": {"Si303–Si27": 2.46, "Si303–Si28": 2.46}, "stiff_vibrations_per_cm": [2179, 2184], "bonded_neighbours_Å": {"Si27": "Si59 2.33, Si3 2.36, Si58 2.44, Si303 2.46", "Si28": "Si59 2.33, Si4 2.36, Si60 2.45, Si303 2.46", "Si303": "Cl305 2.06, Cl304 2.09, Si27 2.46, Si28 2.46"}, "loewdin_charges_e": {"Si27": -0.04, "Si28": -0.03, "Si303": 0.66, "mean of all atoms": 0.04}, "gap_eV": {"r²SCAN+rVV10": 1.83, "HSE06-D3(BJ)": 2.3}, "dipole_e_Å": 0.23}]}, "structures": {"about": "Positions in Å of the reacting groups and the atoms that hold them, with the vacuum along +z. The slab is periodic in its plane, so two bonded atoms may be printed a cell apart. The minima and saddles are r²SCAN+rVV10's.", "the path's start": "Si3 8.41 15.38 15.02; Si4 10.81 15.38 15.02; Si27 7.76 13.51 13.77; Si28 11.46 13.51 13.76; Si58 5.77 13.47 12.51; Si59 9.61 13.37 12.36; Si60 13.45 13.47 12.51; Si303 9.55 12.11 17.12; Cl304 9.27 13.32 18.80; Cl305 9.58 10.22 18.00", "the path's end": "Si3 8.40 15.53 14.96; Si4 10.82 15.54 14.96; Si27 7.92 13.50 13.87; Si28 11.30 13.50 13.87; Si58 5.82 13.41 12.62; Si59 9.61 13.49 12.27; Si60 13.40 13.40 12.62; Si303 9.61 12.48 15.34; Cl304 9.60 13.37 17.23; Cl305 9.60 10.52 15.97"}, "notes_on_the_results": {"doubts": ["The total spin changes between the reactants apart and the path's start. The crossing between the spin states wasn't calculated, and may lie higher or slow the step.", "The program warned of the electronic state or energy of the path's start (changed order)."]}, "run_times": ["relaxations with the learned potential PET-MAD and D3(BJ) (302 atoms): 51 s on 8 vCPUs (AMD EPYC).", "r²SCAN+rVV10 relaxation in our DFT code, with the learned potential PET-MAD choosing the steps, 2 runs (302 atoms): 612 to 679 s each on 16 vCPUs (AMD EPYC).", "a run of our DFT code that needed more memory, 6 runs (302 to 305 atoms): 219 to 816 s each on 16 vCPUs (AMD EPYC, Intel Xeon).", "r²SCAN+rVV10 single point in our DFT code, with a search for lower electronic states, 5 runs (302 to 305 atoms): 257 to 595 s each on 32 vCPUs (AMD EPYC, Intel Xeon).", "r²SCAN+rVV10 single point in our DFT code, with a search for lower electronic states (302 atoms): 1,069 s on 16 vCPUs (AMD EPYC).", "search for the step's paths with the learned potential PET-MAD and D3(BJ) (305 atoms): 2,583 s on 16 vCPUs (Intel Xeon).", "r²SCAN+rVV10 relaxation in our DFT code, with the learned potential PET-MAD choosing the steps, 2 runs (302 to 305 atoms): 663 to 740 s each on 32 vCPUs (AMD EPYC, Intel Xeon).", "r²SCAN+rVV10 relaxation of a molecule in our DFT code, with the learned potential PET-MAD choosing the steps (3 atoms): 15 s on 8 vCPUs (AMD EPYC).", "r²SCAN+rVV10 single point of a molecule in our DFT code, with a search for lower electronic states (3 atoms): 24 s on 8 vCPUs (AMD EPYC).", "r²SCAN+rVV10 search for saddles and their ends in our DFT code, with the learned potential PET-MAD choosing the steps (305 atoms): 982 s on 32 vCPUs (AMD EPYC).", "rev-vdW-DF2 single point of a molecule in our DFT code, with a search for lower electronic states (3 atoms): 11 s on 8 vCPUs (AMD EPYC).", "RPBE single point of a molecule in our DFT code, with a search for lower electronic states (3 atoms): 6 s on 8 vCPUs (AMD EPYC).", "HSE06-D3(BJ) single point of a molecule in our DFT code, with a search for lower electronic states (3 atoms): 16 s on 8 vCPUs (AMD EPYC).", "rev-vdW-DF2 single point in our DFT code, with a search for lower electronic states, 2 runs (302 to 305 atoms): 174 to 524 s each on 32 vCPUs (AMD EPYC).", "RPBE single point in our DFT code, with a search for lower electronic states, 2 runs (302 to 305 atoms): 293 to 738 s each on 16 vCPUs (AMD EPYC).", "HSE06-D3(BJ) single point in our DFT code, with a search for lower electronic states, 2 runs (302 to 305 atoms): 44 to 49 s each on one H200.", "r²SCAN+rVV10 force constants by finite differences in our DFT code (305 atoms): 3,557 s on 16 vCPUs (AMD EPYC).", "r²SCAN+rVV10 force constants by finite differences in our DFT code (3 atoms): 42 s on 8 vCPUs (AMD EPYC).", "r²SCAN+rVV10 force constants by finite differences in our DFT code (302 atoms): 2,759 s on 32 vCPUs (AMD EPYC)."]}